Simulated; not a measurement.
{"step": "Ni(dmap)2* → Ni(CH3N(CH3)CH2C(CH3)O)(dmap)* + H*", "covered_by": "I*, 6 in the cell, or 3.9 a nm²", "abbreviations": {"dmap": "1-dimethylamino-2-propoxide, C5H12NO"}, "face": "NiSi(111)", "about": "Part of a network of reactions for the thermal atomic layer deposition of NiSi on itself. The slab was cut from the crystal at rev-vdW-DF2's lattice (a = 5.156, b = 3.364, c = 5.600 Å), and is 8.2 Å thick, with its lowest 57% of atoms held and Ni and Si outermost. In rev-vdW-DF2 it had the lowest surface energy, by only 1 to 3%, of 39 endings of 9 low-index faces that aren't polar, each in its smallest cell, at chemical potentials midway between those of the film's equilibria with its two neighbouring solids. In rev-vdW-DF2's tests of this slab with Cl, CO and an adatom, a finer k-mesh than the energies' moved an energy of adsorption by up to 0.01 eV (0.8%), a wider cell (where the site was the same) by 0.009 eV (0.7%), and more held layers by 0.03 eV (2.3%), where the percentages are of those energies' mean size.", "method": "Plane-wave PAW DFT in our DFT code. rev-vdW-DF2 made the structures and vibrations, from starts that learned potentials proposed, and r²SCAN+rVV10, optB88-vdW and RPBE are single points on those structures. optB88-vdW is close kin to rev-vdW-DF2, so their agreement shows little. RPBE has no dispersion, so it binds large fragments too weakly, to the slab and to each other. A star marks what is adsorbed. Energies are electronic, with no zero-point energy unless they say so. PET-MAD ran with D3 dispersion. The slab is Ni56Si64, with its lowest 68 atoms held, in a cell of 1.54 nm² by 27.5 Å, with a dipole correction. Its k-mesh is 2×2 shifted for structures and 3×3 shifted for energies, which are extrapolated from a Gaussian smearing of 0.2 eV. Each energy had a search for lower electronic states. rev-vdW-DF2's also tested for a magnet, and the other methods have spin only where it found one. In a bond or a structure the slab's atoms are marked (s) and the layer's (l), and z is from the slab's highest atom under the layer alone. Atoms count as bonded within 1.22 times the sum of their covalent radii plus 0.1 Å, and hollows of different stacking aren't told apart. Wavenumbers are with the slab held still, so by the reduced mass the stretch of a bond to one of its atoms is too low, by up to about half where that atom is much the lighter. The layer is held still too, so the stretch of a heavy atom's bond to one of its light atoms can be several times too low. The layer's copies are spectators, and whatever the equation names is added to them. Every structure has that same count, which stay whole on the slab but are arranged anew, and its energy is taken against the layer alone, as its own search arranged it, which needn't be the lowest way. What is added can squeeze the spectators into the rest of a small cell, which can cost more than on a wide face at this coverage. Only a metal atom that is added, bare or in a complex, may bond to spectators, and not if one of its ligands is their like. Any other bond to one counts as another species, and so as another step. Whether such a layer would form, or last at a process's temperature, isn't tested here. Each reactant and product is at its lowest found, in a cell of its own with the whole layer. But Ni(dmap)2* was sought by landing the free molecule, so a lower form may lie behind a barrier. A path may pass through such a form, and the values still count from the given one.", "the_layer_alone_in_rev-vdW-DF2": {"copies_by_their_bonds": {"I to 1 Si": 4, "I to 1 Ni and 1 Si": 2}}, "search": "The learned potential PET-MAD began 18 scans and 40 guesses with the bonds half made, tried tops in 96 further arrangements of the spectators, and refined the lowest. A further search put DFT's top on the clean face among the spectators. Another search began from a low pose of Ni(dmap)2* that DFT had relaxed. DFT tried only the lowest few paths, and a lower one may exist. Moves between sites, of the spectators too, are taken to be faster than the step.", "known_errors": ["Against 15 barriers of small molecules on Ru, Rh, Ir and NiAl, derived from measurements (three are those of functionals that match molecular beams, one of them RPBE), the mean absolute error was 0.41 eV (46% of the mean size) in rev-vdW-DF2, 0.50 (55%) in r²SCAN+rVV10, 0.35 (39%) in optB88-vdW and 0.16 (18%) in RPBE. On average rev-vdW-DF2 put the 7 from the gas 0.56 eV (77%) too low, the 5 splittings on the surface 0.29 eV (31%) too low and the 3 recombinations 0.28 eV (22%) too high. In rev-vdW-DF2, 29 differences between them of over 0.2 eV (0.87 on average) were 58% off, and 86% had the right sign. So rev-vdW-DF2 missed our pass mark (0.2 eV and 25%, with differences under 50% off and 85% right in sign). RPBE met it. Trends between faces are barely tested. No measured case had a halogen, a precursor or a large ligand, or was on Mo or a silicide.", "In all 26 whole reactions that were checked against tabulated enthalpies (of metal halides, carbonyls and RuO₄), all four methods put the way from the gaseous precursor to the film too far uphill, by a mean 1.6 to 1.9 eV a molecule (47% to 57% of the mean size). Their spread doesn't show this error, and how it's shared among the steps is unknown.", "That check is of clean faces. Among spectators only two values were checked, water's binding among O on Ru and CO's barrier to burning among O on Rh (with 0.44 of a layer, against the measured 0.5), and the mean absolute error was 0.18 eV (20% of the mean size) in rev-vdW-DF2, 0.33 (37%) in r²SCAN+rVV10, 0.18 (21%) in optB88-vdW and 0.27 (30%) in RPBE. These are too few for a pass.", "A lower arrangement may exist. A fragment that is no step's reactant has seldom had such a start.", "Of 161 random states and tops on covered faces, a search twice as long from another seed found one lower by over 0.1 eV for 29 (18%), by 1.12 eV at most, and only a higher one for 25. It found one for 1 of the 2 that had none.", "In 14 random cases with no spin in the narrower cells, VASP's r²SCAN+rVV10 gave the saddles' heights over their two ends within 0.008 eV of this program's on average (1.0% of their mean size), and 0.04 eV at worst."], "outcome": "The top is a saddle that was converged on DFT's forces, with a negative curvature along its mode. DFT relaxations from its two sides gave the structures before and after it. Those could stop at 0.05 eV/Å, so either may be a shelf and no true minimum.", "top_above_the_reactants_eV": {"covered": {"rev-vdW-DF2": 2.22, "r²SCAN+rVV10": 2.24, "optB88-vdW": 2.29, "RPBE": 2.3, "range": "0.08 eV, 4% of their mean size (0.07 eV without RPBE)"}, "clean": {"rev-vdW-DF2": 1.87, "r²SCAN+rVV10": 1.96, "optB88-vdW": 1.97, "RPBE": 2.04}}, "top_above_the_free_molecule_eV": {"covered": {"rev-vdW-DF2": -1.66, "r²SCAN+rVV10": -1.92, "optB88-vdW": -1.81, "RPBE": 1.25, "range": "3.17 eV, 191% of their mean size (0.26 eV without RPBE)", "signs": "differ, but only by RPBE's"}, "clean": {"rev-vdW-DF2": -2.84, "r²SCAN+rVV10": -3.11, "optB88-vdW": -2.9, "RPBE": -0.68}}, "rise_of_the_top_from_the_clean_face_eV": {"rev-vdW-DF2": 1.19, "r²SCAN+rVV10": 1.19, "optB88-vdW": 1.09, "RPBE": 1.94, "range": "0.85 eV, 63% of their mean size (0.10 eV without RPBE)", "signs": "agree"}, "rates": {"about": "By transition-state theory, at kT/h over the highest in free energy of the top and the two sides, with no tunnelling, diffusion or count of equivalent paths. Where two fragments meet, a constant is per site, and is to be multiplied by both coverages. The adsorbate's atoms vibrate harmonically on a rigid slab, with imaginary modes and those under 50 cm⁻¹ raised to that, which understates the entropy of what is loosely bound. They leave out the layer's own vibrations and the entropy of its arrangements. The products apart have no energy here, so no rise to them is counted.", "°C": [200, 300, 400], "forward": {"rev-vdW-DF2_zero_point_change_to_the_top_eV": -0.24, "rev-vdW-DF2_prefactor_over_the_top_at_300_°C_per_s": "2.2e+13", "log10_rate_constant_per_s": {"rev-vdW-DF2": [-7.8, -4.1, -1.4], "r²SCAN+rVV10": [-8.1, -4.2, -1.5], "optB88-vdW": [-8.6, -4.7, -1.9], "RPBE": [-8.7, -4.8, -2.0], "range": [0.9, 0.7, 0.6], "range_without_RPBE": [0.8, 0.6, 0.5]}}, "from_the_gas": {"about": "Of an ideal gas that is trapped at every collision, and then either leaves or takes this step, on 15 sites a nm². It assumes a free way to where the path begins, which may be a ready hole in the layer, so the real chance may be orders of magnitude lower.", "collisions_per_site_and_s_at_10_Pa": [5000.0, 4500.0, 4200.0], "log10_chance_per_collision_if_the_way_in_is_free": {"rev-vdW-DF2": [0.0, 0.0, 0.0], "r²SCAN+rVV10": [0.0, 0.0, 0.0], "optB88-vdW": [0.0, 0.0, 0.0], "RPBE": [-16.4, -14.2, -12.7], "range": [16.4, 14.2, 12.7], "range_without_RPBE": [0.0, 0.0, 0.0]}}}, "in_rev-vdW-DF2": {"apart": {"Ni(dmap)2*": "Ni to 2 Ni and 3 Si; O to 1 Si (×2)"}, "along_the_path": {"before": {"eV_against_the_top_on_the_structures_mesh": -2.18, "parting_C25–H26_Å": 1.11, "bonded": "Ni to 2 Ni and 3 Si; O to 1 Si (×2)"}, "top": {"eV_against_the_top_on_the_structures_mesh": 0.0, "parting_C25–H26_Å": 2.59, "bonded": "Ni to 2 Ni and 3 Si; O to 1 Si (×2); H to 1 Ni and 1 Si"}, "after": {"eV_against_the_top_on_the_structures_mesh": 0.0, "parting_C25–H26_Å": 2.64, "bonded": "Ni to 2 Ni and 3 Si; O to 1 Si (×2); H to 1 Ni and 1 Si"}}, "at_the_top": {"bonds_to_the_slab_Å": {"Ni1–Si(s)": [2.16, 2.25, 2.53], "Ni1–Ni(s)": [2.69, 2.71], "O8–Si(s)": [1.7], "H26–Ni(s)": [1.6], "H26–Si(s)": [1.8], "O27–Si(s)": [1.72]}, "own_bonds_Å": {"C2–C6": 1.51, "Ni1–O8": 2.18, "C6–O8": 1.47, "C6–C9": 1.54, "C9–N12": 1.46, "N12–C13": 1.46, "N12–C17": 1.45, "C21–C25": 1.49, "C25–O27": 1.34, "C25–C28": 1.5, "Ni1–N31": 2.07, "C28–N31": 1.5, "N31–C32": 1.48, "N31–C36": 1.49}, "bader_charge_e": -1.71, "bader_charges_e": {"Ni1": -0.03, "C2": 0.02, "C6": 0.42, "O8": -1.33, "C9": 0.34, "N12": -0.95, "C13": 0.34, "C17": 0.34, "C21": 0.0, "C25": 0.57, "O27": -1.34, "C28": 0.28, "N31": -0.91, "C32": 0.29, "C36": 0.28}, "work_function_eV": {"the_layer_alone": 4.93, "with_it": 3.99}, "moment_of_the_cell_μB": 0.7, "wavenumbers_cm-1": "36 46 63 74 78 91 96 104 112 123 140 144 154 169 174 191 195 199 215 222 236 262 271 286 298 300 306 315 336 338 360 378 424 447 452 465 474 503 574 626 755 804 837 842 853 878 888 904 934 947 965 998 1007 1027 1038 1076 1080 1090 1102 1104 1142 1144 1176 1203 1208 1232 1247 1264 1273 1299 1317 1330 1344 1346 1357 1360 1381 1384 1390 1401 1409 1413 1413 1419 1420 1425 1427 1429 1433 1441 1446 1447 1455 1460 2768 2787 2800 2814 2892 2897 2899 2904 2934 2938 2967 2974 2975 2976 3002 3004 3012 3014 3014 3024 3029 3042 3072", "to_the_nearest_spectators_Å": ["H23–I(l) 2.76", "H19–I(l) 3.01", "H22–I(l) 3.19"], "structure_Å": "Ni1 0.00 0.00 1.07; C2 2.81 2.13 2.93; H3 3.53 2.54 3.64; H4 2.87 2.72 2.01; H5 1.80 2.25 3.35; C6 3.09 0.66 2.64; H7 4.07 0.54 2.15; O8 2.08 0.19 1.68; C9 3.05 -0.26 3.88; H10 2.44 0.21 4.69; H11 2.55 -1.19 3.58; N12 4.37 -0.63 4.38; C13 4.26 -1.75 5.31; H14 3.79 -2.60 4.81; H15 3.65 -1.49 6.21; H16 5.26 -2.05 5.65; C17 5.07 0.49 5.00; H18 4.52 0.90 5.88; H19 5.22 1.30 4.28; H20 6.06 0.15 5.35; C21 -1.97 -3.20 3.16; H22 -2.49 -4.15 2.99; H23 -0.90 -3.38 2.94; H24 -2.03 -2.93 4.22; C25 -2.56 -2.14 2.30; H26 -0.76 -2.62 0.50; O27 -3.59 -2.51 1.52; C28 -2.54 -0.67 2.63; H29 -3.06 -0.52 3.60; H30 -3.13 -0.15 1.87; N31 -1.22 0.04 2.74; C32 -0.43 -0.49 3.88; H33 -1.05 -0.52 4.80; H34 -0.04 -1.49 3.66; H35 0.42 0.18 4.06; C36 -1.53 1.47 3.03; H37 -0.60 2.04 3.10; H38 -2.15 1.88 2.22; H39 -2.08 1.55 3.99; Ni(s) 0.59 0.07 -1.56; Si(s) -0.46 1.71 -0.31; Si(s) -1.15 -1.10 -0.39; Ni(s) 0.96 -2.19 -0.22; Si(s) 2.30 -0.18 0.04; Ni(s) -1.38 -3.48 -0.70; Si(s) -3.56 -3.24 -0.04; I(l) 1.68 -3.40 1.95; I(l) 7.32 2.05 2.24; I(l) -4.62 -6.35 2.11"}}, "doubts": ["The barrier to getting through the layer from the gas has no estimate here, and may be what limits this step.", "Some of these results are doubtful; see the notes after them."], "notes_on_the_results": {"doubts": ["In rev-vdW-DF2 1 of 6 starts of Ni(dmap)2* on the clean face didn't stay as they were. The lowest of those became Ni(dmap)* + dmap*, 0.53 eV above the given state, which may be short-lived.", "On a rigid slab the saddle has no imaginary mode, so its lowest one is left out of the rates."]}, "run_times": ["a search for a fragment's layers with the learned potential PET-MAD (136 atoms): 3,030 s on 16 vCPUs (AMD EPYC).", "anneals by molecular dynamics, and relaxations with a learned potential, and not DFT (126 atoms): 107 s on one shared H100.", "relaxations with a learned potential, and not DFT (126 atoms): 1 s on one shared H100.", "rev-vdW-DF2 relaxation of a slab in our DFT code, 4 runs (126 atoms): 106 to 313 s each on 16 vCPUs (AMD EPYC, Intel Xeon).", "rev-vdW-DF2 single point on a slab in our DFT code, with a search for lower electronic states, 3 runs (126 atoms): 160 to 1,051 s each on 16 vCPUs (AMD EPYC, Intel Xeon).", "a search for a fragment's poses with the learned potential PET-MAD (159 atoms): 4,550 s on 16 vCPUs (Intel Xeon).", "a search for a step's saddles with the learned potential PET-MAD, 4 runs (159 to 165 atoms): 1,143 to 4,275 s each on 16 vCPUs (AMD EPYC, Intel Xeon).", "a search for a fragment's poses among spectators with the learned potential PET-MAD (165 atoms): 2,304 s on 16 vCPUs (Intel Xeon).", "rev-vdW-DF2 search for a saddle and its ends in our DFT code, with the learned potential PET-MAD choosing the steps, 4 runs (165 atoms): 3,076 to 8,167 s each on 16 vCPUs (Intel Xeon).", "r²SCAN+rVV10 single point on a slab in our DFT code, with a search for lower electronic states (126 atoms): 626 s on 16 vCPUs (Intel Xeon).", "optB88-vdW single point on a slab in our DFT code, with a search for lower electronic states (126 atoms): 107 s on 16 vCPUs (AMD EPYC).", "RPBE single point on a slab in our DFT code, with a search for lower electronic states (126 atoms): 102 s on 16 vCPUs (Intel Xeon).", "rev-vdW-DF2 single point on a slab in our DFT code, with a search for lower electronic states (165 atoms): 627 s on 32 vCPUs (Intel Xeon).", "r²SCAN+rVV10 single point on a slab in our DFT code, with a search for lower electronic states (165 atoms): 606 s on 32 vCPUs (Intel Xeon).", "optB88-vdW single point on a slab in our DFT code, with a search for lower electronic states (165 atoms): 458 s on 32 vCPUs (Intel Xeon).", "RPBE single point on a slab in our DFT code, with a search for lower electronic states (165 atoms): 459 s on 32 vCPUs (Intel Xeon).", "rev-vdW-DF2 force constants of an adsorbate by finite differences in our DFT code, 7 runs (165 atoms): 2,259 to 4,630 s each on 16 vCPUs (Intel Xeon)."]}